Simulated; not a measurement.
{"formula": "K5Hf2F13", "space_group": "C2/m", "property": "band gap", "method": {"name": "HSE06, without phonons or spin–orbit coupling, but for the values that name the coupling", "program": "dft"}, "notes": ["The change that spin–orbit coupling makes to the gap is from HSE06 made self-consistent with it.", "Coordinates of k are in the reciprocal axes of the conventional cell."], "values": {"band_gap_eV": 8.77, "gap_type": "indirect, but nearly direct", "valence_top_at": "zone-boundary point k = (1, 0, −0.5)", "conduction_bottom_at": "Γ", "least_direct_gap_eV": 8.79, "least_direct_gap_at": "Γ", "band_gap_with_spin_orbit_eV": 8.77, "least_direct_gap_with_spin_orbit_eV": 8.79}, "structure": {"cell": {"a": 12.491, "b": 6.077, "c": 8.946, "beta": 97.6}, "sites": [["K", "2a", 0, 0, 0], ["K", "4i", 0.1553, 0, 0.4281], ["K", "4i", 0.2786, 0, 0.8421], ["Hf", "4i", 0.4268, 0, 0.2644], ["F", "2d", 0, 0.5, 0.5], ["F", "8j", 0.0505, 0.2834, 0.2532], ["F", "8j", 0.1322, 0.2968, 0.9106], ["F", "8j", 0.1713, 0.285, 0.6409]], "relaxed_in": "r²SCAN", "starting_structure": "a guess, made by putting other elements into another crystal's structure, and relaxing or resizing it with learned potentials"}, "ground_state": {"method": "r²SCAN", "program": "dft", "energy_above_hull_meV_per_atom": 1, "band_gap_eV": 7.37, "band_gap_with_spin_orbit_eV": 7.37, "magnetic_order": "none"}, "notes_on_the_results": {"on_the_method": {"known_error": "In our tests on 19 halides to which it gave over 6 eV, HSE06 was 2 eV narrower than the measured gap on average."}}, "run_times": {"this_property": ["HSE06 single point with band energies, 2 runs (20 atoms): 13 s (15 k-points, bands at 1 k-point) and 20 s (18 k-points, bands at 4 k-points) on 16 vCPUs (Intel Xeon).", "HSE06+SOC single point with band energies (20 atoms, 15 k-points, bands at 1 k-point): 61 s on 32 vCPUs (Intel Xeon).", "Together these used 41 vCPU-minutes."]}}